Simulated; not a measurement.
{"formula": "LaCoN3", "space_group": "P-1", "property": "dielectric response", "method": {"name": "r²SCAN finite displacements for the vibrations and the Born charges, by forces and Berry phases, and HSE06 perturbation theory for the electronic permittivity, at 0 K, in its magnetic order", "program": "dft", "known_error": "In our tests of this method on magnetic insulators in which HSE06 gave a value, most of them with a U, the electronic permittivity was typically 5% from the measured one (12 crystals, whose mean errors reached 10%), and the static one typically 7% (15, many measured at room temperature, whose mean errors reached 21%)."}, "notes": ["Perturbation theory here doesn't take r²SCAN with spin, so the electronic permittivity is HSE06's, on the same structure.", "The indices and the reflectance, at normal incidence, hold well below the gap and above the vibrations, and the polarisability is by Clausius and Mossotti's relation. A single permittivity is a mean over directions, and the single index and the reflectance follow from the mean electronic permittivity. The principal indices are listed lowest first, and the birefringence is their spread.", "Tensors have x along a and y in the plane of a and b, and a Born tensor is that of the atom at its site's listed position, with a row for each direction of the field. An element's sites are numbered in the structure's order.", "The listed frequencies are harmonic, at Γ and transverse, with each degenerate set given once. Stability away from Γ wasn't calculated.", "The remaining notes are on the crystal's structure and ground state.", "r²SCAN can choose the wrong magnetic order, or give one to a crystal that really has none.", "r²SCAN puts the magnetic metals Cr, Fe and Co too low in energy beside many of their compounds, so this crystal's energy above the hull may be too high."], "caution": "Some of these results are doubtful; see the notes after them.", "structure": {"cell": {"a": 4.215, "b": 5.41, "c": 7.011, "alpha": 85.77, "beta": 89.04, "gamma": 75.26}, "sites": [["La", "2i", 0.2048, 0.0866, 0.208], ["Co", "2i", 0.3887, 0.4502, 0.8678], ["N", "2i", 0.1789, 0.2005, 0.5727], ["N", "2i", 0.2523, 0.3267, 0.6866], ["N", "2i", 0.3356, 0.7741, 0.9533]], "relaxed_in": "r²SCAN", "starting_structure": "a calculated one from the Alexandria database"}, "values": {"static_permittivity": 21.6, "electronic_permittivity": 7.77, "ionic_permittivity": 13.9, "refractive_index": 2.79, "principal_refractive_indices": [2.223, 2.538, 3.452], "birefringence": 1.229, "reflectance_below_the_gap": 0.223, "electronic_polarisability_Å3_per_formula_unit": 12.8, "static_permittivity_tensor": [[20.7, 8.1, 3.6], [8.1, 28.7, 5.8], [3.6, 5.8, 15.5]], "electronic_permittivity_tensor": [[6.89, 1.22, 2.18], [1.22, 8.53, 2.56], [2.18, 2.56, 7.89]], "born_charges_e": [{"site": "La", "mean": 4.58, "tensor": [[4.6, 0.57, 0.03], [-0.18, 5.47, 0.17], [-0.16, 0.72, 3.68]]}, {"site": "Co", "mean": -1.22, "tensor": [[-1.57, 0.45, -0.62], [-0.61, -0.45, -0.41], [-0.51, -0.08, -1.63]]}, {"site": "N1", "mean": -3.44, "tensor": [[-2.06, -1.88, -2.11], [-1.36, -3.39, -2.63], [-1.75, -3.1, -4.86]]}, {"site": "N2", "mean": 2.41, "tensor": [[1.41, 1.45, 2.35], [1.61, 2.26, 2.73], [2.35, 2.66, 3.55]]}, {"site": "N3", "mean": -2.34, "tensor": [[-2.39, -0.6, 0.34], [0.54, -3.9, 0.14], [0.07, -0.2, -0.73]]}], "infrared_active_frequencies_cm-1": [108, 132, 155, 190, 200, 372, 496, 505, 520, 579, 675, 1738], "permittivity_that_each_adds": [4.86, 2.78, 2.51, 1.32, 0.44, 0.61, 0.05, 0.31, 0.09, 0.32, 0.03, 0.57], "other_optical_frequencies_cm-1": [67, 100, 114, 142, 176, 191, 204, 252, 286, 449, 489, 546, 634, 694, 1809], "highest_polar_longitudinal_frequency_cm-1": 1862}, "ground_state": {"method": "r²SCAN", "program": "dft", "energy_above_hull_meV_per_atom": 36, "magnetic_order": "antiferromagnetic"}, "notes_on_the_results": {"notes": ["Of the 13.9 that the ions add to the mean permittivity, 4.86 comes from the vibration at 108 cm⁻¹ (kinetic energy 37% La, 35% N and 29% Co), 2.78 from that at 132 cm⁻¹ (68% N, 18% La and 14% Co) and 2.51 from that at 155 cm⁻¹ (38% La, 36% Co and 26% N). The polar vibrations' mean frequency, weighted by what each adds and taken over inverse squares, is 137 cm⁻¹.", "The lowest optical vibration's kinetic energy is 49% Co, 40% La and 11% N, and the highest one's 100% N.", "Where the gap without exact exchange is narrow or closed, as it is here, HSE06's electronic permittivity can be far off.", "The structure's symmetry forbids piezoelectricity.", "For comparison, the crystal was relaxed again and calculated wholly in PBEsol, with a U of 3.32 eV on Co. Its volume there is 2.1% smaller. Its gap on the k-mesh is then 0.77 eV. That gives a mean electronic permittivity of 11.09 and a static one of 22.5, with the lowest vibration at 69 cm⁻¹. That relaxation, and any run in PBEsol with phonons or Berry phases, count in this record's times, but not in its values.", "The remaining notes are on the crystal's structure and ground state.", "Where a spin is spread over several atoms, as here, the gap in r²SCAN was typically about half of HSE06's in our tests."]}, "run_times": {"this_property": ["r²SCAN finite-difference Γ-point phonons with their ground state (20 atoms, 144 k-points, spin-polarised): 3.4 h on 16 vCPUs (AMD EPYC).", "r²SCAN single point with Berry-phase polarisation, 31 runs (20 atoms, 210 k-points, spin-polarised): 39 s to 4.3 min each on 16 vCPUs, summing to 76 min.", "HSE06 single point (20 atoms, 32 k-points, spin-polarised): 93 s on 16 vCPUs (AMD EPYC).", "HSE06 DFPT permittivity and Born charges with their ground state (20 atoms, 32 k-points, further k-points of its own for the field's response, spin-polarised): 13 min on 32 vCPUs (AMD EPYC).", "PBEsol+U single point, 4 runs (20 atoms, spin-polarised): from 17 s (24 k-points, light settings) to 24 s (36 k-points) on 4 vCPUs (AMD EPYC), summing to 85 s.", "PBEsol+U single point, 2 runs (20 atoms, spin-polarised): 25 s (144 k-points) and 27 s (192 k-points) on 16 vCPUs (AMD EPYC).", "PBEsol+U search for the lowest filling of the orbitals, 2 runs (20 atoms, 8 k-points, spin-polarised, light settings): 14 to 20 s each on 4 vCPUs (AMD EPYC).", "PBEsol+U relaxation (20 atoms, 60 k-points, spin-polarised, 10 steps): 41 s on 16 vCPUs (AMD EPYC).", "PBEsol+U single point with band energies, 3 runs (20 atoms, 144 k-points, spin-polarised): from 27 s (bands at 30 k-points) to 48 s (bands at 236 k-points) on 16 vCPUs (AMD EPYC), summing to 1.9 min.", "PBEsol+U DFPT Γ-point phonons, permittivity and Born charges with their ground state (20 atoms, 90 k-points, further k-points of its own for the field's response, spin-polarised): 4.6 min on 16 vCPUs (AMD EPYC).", "Together these used 85 vCPU-hours."]}}